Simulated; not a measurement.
{"formula": "Y4InSi", "space_group": "P2_1/m", "property": "Bader charges", "method": {"name": "r²SCAN, with Bader's analysis of the density", "program": "our DFT code", "known_error": "In our tests on over 100 crystals, our DFT code's and VASP's mean charges of an element differed by 0.01 e in the median, and by about 0.3 e at most, in perchlorates, where our DFT code's match a calculation with all the electrons."}, "notes": ["Sites are numbered by element in the order of the structure's list, and are given only where an element's atoms differ by 0.05 e or more.", "A Bader charge is not an oxidation state: in a salt it's usually smaller, and in an alloy it also counts how the atoms share the space.", "Our own script averages the atoms' charges, and gives any maximum of the density on a bond between two like atoms of a non-metal or metalloid to those atoms.", "Electrons between the atoms, as in an electride, count as an atom's unless the density has a maximum there."], "caution": "The crystal's structure or ground state is in some doubt; see the notes after the results.", "values": {"mean_charges_e": {"Y": 1.24, "In": -2.3, "Si": -2.4}, "charges_of_unlike_sites_e": {"Y1": 1.4, "Y2": 1.24, "Y3": 1.15}, "mean_basin_volumes_Å3": {"Y": 20.5, "In": 44.7, "Si": 35.6}, "electrons_outside_the_atoms_per_formula_unit": 0.24}, "structure": {"cell": {"a": 5.767, "b": 6.728, "c": 8.586, "beta": 99.72}, "sites": [["Y", "2e", 0.1515, 0.25, 0.0534], ["Y", "2e", 0.8076, 0.25, 0.6383], ["Y", "4f", 0.331, 0.5085, 0.746], ["In", "2e", 0.2348, 0.25, 0.4201], ["Si", "2e", 0.6507, 0.25, 0.9605]], "relaxed_in": "r²SCAN", "starting_structure": "a calculated one from the Alexandria database"}, "ground_state": {"method": "r²SCAN", "program": "our DFT code", "energy_above_hull_meV_per_atom": 61, "magnetic_order": "ferromagnetic", "kind_of_order_is_decided_in_this_method": false}, "notes_on_the_results": {"notes": ["The density has maxima away from the nuclei, whose 0.24 electrons per formula unit belong to no atom.", "The remaining notes are on the crystal's structure and ground state.", "The magnetic order is undecided, since a rougher run with opposed spins, which are slight within the atomic spheres, ended near or below parallel spins and wasn't followed up. DFT often gives a metal weak moments that the real one lacks, so this one's may not be real."]}, "run_times": {"this_property": ["Our DFT code, r²SCAN single point with Bader charges, 2 runs (12 atoms, 280 k-points, spin-polarised): 46 to 81 s each on 16 vCPUs (AMD EPYC)."]}}